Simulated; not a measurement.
{"formula": "Cs2NaCoH6", "space_group": "P-3m1", "property": "band gap", "method": {"name": "HSE06, without phonons or spin–orbit coupling, but for the values that name the coupling", "program": "dft", "known_error": "In our tests on eight compounds of Cr, Fe, Co or Ni without moments, HSE06's gap was always wider than the measured one, by 0.5 to 2.3 eV, about as much as it lay above plain r²SCAN's."}, "notes": ["If this gap lies between the filled and the empty d levels of Co, HSE06 may overstate it, since in pyrite it sets such levels over 1 eV farther apart than GW does (Zhang and Jiang, 2021, Front. Chem. 9, 747972)."], "values": {"band_gap_eV": 4.21, "gap_type": "indirect, but nearly direct", "valence_top_at": "Γ", "conduction_bottom_at": "M", "least_direct_gap_eV": 4.23, "least_direct_gap_at": "Γ", "band_gap_with_spin_orbit_eV": 4.16}, "structure": {"cell": {"a": 6.202, "c": 5.398}, "sites": [["Cs", "2d", "1/3", "2/3", 0.2899], ["Na", "1a", 0, 0, 0], ["Co", "1b", 0, 0, 0.5], ["H", "6i", 0.121, 0.879, 0.6622]], "relaxed_in": "r²SCAN", "starting_structure": "a calculated one from the Alexandria database"}, "ground_state": {"method": "r²SCAN", "program": "dft", "energy_above_hull_meV_per_atom": 0, "band_gap_eV": 2.36, "magnetic_order": "none"}, "notes_on_the_results": {"notes": ["The gap with spin–orbit coupling is HSE06's, less the 0.05 eV that the coupling takes from the gap in r²SCAN on this structure."]}, "run_times": {"this_property": ["HSE06 single point with band energies (10 atoms, 80 k-points, bands at 4 k-points): 13 s on 16 vCPUs (AMD EPYC).", "r²SCAN+SOC single point with band energies (10 atoms, 80 k-points, with a search for the band edges over many further k-points): 8 s on 16 vCPUs (AMD EPYC).", "Together these used 5.6 vCPU-minutes.", "Of these, the runs added for a study of the band edges with spin–orbit coupling (methods run: r²SCAN+SOC) used 2.1 vCPU-minutes.", "A calculation may also rest on runs that weren't added for it."]}}